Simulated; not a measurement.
{"formula": "Rb2Pt(IO3)6", "space_group": "R-3", "property": "band gap under pressure", "method": {"name": "r²SCAN, from cells of slightly less and more volume with the shape and atoms relaxed, at 0 K", "program": "dft", "known_error": "In our tests of r²SCAN on nine mostly stiff crystals without moments, the gap's dE/d ln V was on average 1.0 eV from the measured one and its dE/dP 7 meV per GPa, though a soft crystal's error per GPa can be many times that."}, "notes": ["The slopes leave out spin–orbit coupling, which can change them.", "The remaining notes are on the crystal's structure and ground state.", "In our tests on compounds of Rh, Ir, Pd, Pt or Au with oxygen or a halogen, the gap in r²SCAN was typically 30 to 50% narrower than HSE06's, which may itself be too wide.", "With spin–orbit coupling a gap in r²SCAN is usually too narrow, so it needn't be nearer the real one than the gap without."], "caution": "Some of these results are doubtful; see the notes after them.", "values": {"gap_slope_with_pressure_meV_per_GPa": 27.6, "gap_slope_with_log_volume_eV": -0.77, "least_direct_gap_slope_with_log_volume_eV": -0.74, "hydrostatic_bulk_modulus_GPa": 27.9}, "structure": {"cell": {"a": 11.43, "c": 11.498}, "sites": [["Rb", "6c", 0, 0, 0.3326], ["Pt", "3a", 0, 0, 0], ["I", "18f", 0.0226, 0.4125, 0.7744], ["O", "18f", 0.0467, 0.5711, 0.3617], ["O", "18f", 0.0624, 0.5361, 0.1234], ["O", "18f", 0.0757, 0.9162, 0.1072]], "relaxed_in": "r²SCAN", "starting_structure": "a calculated one from the Materials Cloud three-dimensional crystals database, as copied in the data set Massive Atomic Diversity"}, "ground_state": {"method": "r²SCAN", "program": "dft", "energy_above_hull_meV_per_atom": 0, "band_gap_eV": 2.92, "band_gap_with_spin_orbit_eV": 2.7, "magnetic_order": "none"}, "notes_on_the_results": {"notes": ["With 2% less and more volume (steps of 0.02 in ln V), and the shape and atoms relaxed, the pressure changes by +0.60 and −0.52 GPa, which is a bulk modulus of 27.9 GPa. Each 1% of volume changes a by 0.28% and c by 0.45%.", "The r²SCAN gap changes by +15 meV when squeezed and by −16 meV when stretched, so dE/d ln V is −0.77 eV and dE/dP is 27.6 meV per GPa.", "The least direct gap changes by +15 meV when squeezed and by −15 meV when stretched, so its dE/d ln V is −0.74 eV and its dE/dP is 26.4 meV per GPa.", "A slope of under 1 eV in the volume is within the method's error, so even its sign is unsure."]}, "run_times": {"this_property": ["r²SCAN relaxation in a fixed cell, 5 runs (27 atoms, 100 k-points): from 16 s (1 step) to 40 s (7 steps) on 16 vCPUs (AMD EPYC), summing to 2.4 min.", "r²SCAN single point with band energies, 3 runs (27 atoms, 3×3×3 k-mesh, bands at 28 k-points): 10 to 11 s each on 16 vCPUs (AMD EPYC), summing to 32 s.", "Together these used 46 vCPU-minutes."]}}